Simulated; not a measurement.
{"formula": "Pt3Ga", "space_group": "Pm-3m", "property": "core-level shift in X-ray photoemission", "of": {"line": "Pt 4f", "reference": "platinum, in space group 225"}, "method": {"name": "r²SCAN without spin–orbit coupling, with a core electron lifted to the Fermi level on one atom in a supercell of 32 atoms, and the valence electrons relaxed (ΔSCF). Our own script subtracts the reference crystal's result", "program": "VASP 6.6.1", "known_error": "In our tests on 43 lines of metals it missed the measured shifts by 0.3 eV on average, and Pd's and Pt's in intermetallics were about 0.6 too high."}, "notes": ["A positive shift is a higher binding energy than the reference's. The initial-state part is from the level's depth in the ground state, and the screening part is positive where the hole is screened less well than in the reference. Satellites, vibrations and surfaces are left out.", "The level's depth is from the crystal's own cell, and the screening part from two runs of the supercell with the same settings, with the hole and without. There the hole's atom is a species of its own, and the others may have softer PAW files.", "The reference was calculated at its measured structure.", "The remaining notes are on the crystal's structure and ground state.", "A real form can lie above another if it is made at high pressure or temperature. DFT can also misrank two forms, as r²SCAN puts rutile above anatase, and hcp Co above bcc."], "structure": {"cell": {"a": 3.908}, "sites": [["Pt", "3c", 0, 0.5, 0.5], ["Ga", "1a", 0, 0, 0]], "relaxed_in": "r²SCAN", "starting_structure": "a calculated one from the Materials Project"}, "values": {"binding_energy_from_the_fermi_level_eV": 71.39, "binding_energy_shift_eV": 0.32, "initial_state_part_eV": -0.08, "screening_part_eV": 0.39, "counted_from": "the Fermi level", "reference_counted_from": "the Fermi level"}, "ground_state": {"method": "r²SCAN", "program": "our DFT code", "energy_above_hull_meV_per_atom": 21, "magnetic_order": "none"}, "notes_on_the_results": {"notes": ["The remaining notes are on the crystal's structure and ground state.", "The crystal lies 21 meV per atom above another structure of this formula, a measured one (COD 1523390) in space group P4/mbm."]}, "run_times": {"this_property": ["VASP, r²SCAN ground state with its core levels, 2 runs: 17 s (1 atom, 24×24×24 k-mesh) and 70 s (4 atoms, 3,456 k-points) on 16 vCPUs (AMD EPYC).", "VASP, r²SCAN ΔSCF core-level binding energy from a ground state and a core-hole run, 2 runs: 4.0 min (32 atoms, 54 k-points) and 4.8 min (27 atoms, 4×4×4 k-mesh) on 16 vCPUs.", "Together these used 2.7 vCPU-hours.", "Its runs, timed or not, include those on its reference."]}}